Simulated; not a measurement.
{"material": "amorphous B₆₇Si₂₃La₁₀ oxide", "family": "silicate glasses and oxynitrides", "design": {"base": "B", "second": "Si", "second_percent": 23, "third": "La", "third_percent": 10, "fourth": null, "fourth_percent": 0, "nitrogen": 0}, "nominal_atomic_percent": {"B": 25.62, "La": 3.82, "O": 61.76, "Si": 8.8}, "method": "One cell of this glass, which learned potentials quenched from the melt and DFT then relaxed. One cell's values scatter about the glass's. Springs kept the hot anions from pairing. So fast a quench leaves more disorder than a real glass has, and the composition may really crystallise or unmix. VASP then calculated the cells in r²SCAN+rVV10 at one k-point, without spin. A cell counts as relaxed if no force is over 0.15 eV/Å. A learned potential proposes how the ions follow a strain or a field, and directions in which it slides are pinned. That can leave one cell's modulus a fifth too high. The moduli are Voigt's averages, an upper bound. Neighbours are counted within 1.32 times the cation's usual distance to its three nearest anions, and their means are over the cations. The mean bond length averages each kind of bond's median. The formation energy is from the elements' crystals and molecules, whose runs had their own cutoff and k-meshes, with no correction. The electrons' responses are plain r²SCAN's. The spectrum is of independent electrons on a finer mesh, with the empty bands raised by HSE06's shift. Tauc's line is fitted where α is 30,000 to 200,000 per cm, and no gap is given where it ends well below the cells' lowest transitions. The index is at 633 nm, from ε∞ in a finite field, with that spectrum's dispersion.", "check_against_measurements": {"summary": "Against measurements on dense films and bulk glasses of oxides and oxynitrides, this method's mean error, and its root-mean-square error in a change, were: density 1% low and 5% (45 cases); Young's modulus 18% low and 21% (29 cases); index 1% high and 3% (34 cases); dielectric constant κ 3% low and 37% (76 cases); Tauc gap 13% low and 23% (31 cases, and 1 with no value). Over amorphous materials of all sorts, they were 1% high and 2% for 50 bond lengths, and 1% high and 13% for 53 coordination numbers. No formation energy or thermal conductivity was compared.", "properties": {"density": {"bar": "met", "least_change_taken_as_resolved": "12%"}, "Young's modulus": {"bar": "missed, with an error in a change of 21% (23% among films), against a bar of 11% and 64% for predicting no change", "least_change_taken_as_resolved": "26%"}, "refractive index": {"bar": "missed, with an error in a change of 4.1% among films, against a bar of 3.5% and 19% for predicting no change", "least_change_taken_as_resolved": "7%"}, "dielectric constant κ": {"bar": "missed, with an error in a change of 37% (45% among films), against a bar of 15% and 90% for predicting no change", "least_change_taken_as_resolved": "57%"}, "Tauc gap": {"bar": "missed, with an error in a change of 23%, against a bar of 9% and 39% for predicting no change", "least_change_taken_as_resolved": "26%"}, "mean bond length": {"bar": "missed, with an error in a change of 2.7% among films, against a bar of 2% and 22% for predicting no change", "least_change_taken_as_resolved": "4%"}, "mean coordination number": {"bar": "missed, with an error in a change of 13% (15% among films), against a bar of 10% and 69% for predicting no change", "least_change_taken_as_resolved": "17%"}}}, "atoms_in_the_cell": {"B": 27, "La": 3, "O": 63, "Si": 9}, "density_g_per_cm3": 2.51, "youngs_modulus_gpa": 39.203, "mean_coordination": 3.615, "mean_bond_length_angstrom": 1.641, "formation_energy_ev_per_atom": -2.739, "bulk_modulus_gpa": 24.91, "shear_modulus_gpa": 15.837, "failures": [], "structure_from_the_learned_potential": {"cubic_cell_side_angstrom": 10.987, "positions_angstrom": {"B": [[4.901, 4.47, 6.885], [10.738, 10.089, 10.542], [8.146, 0.344, 3.063], [10.669, 5.745, 9.688], [4.552, 2.816, 3.365], [4.167, 9.75, 0.977], [6.429, 4.226, 9.847], [10.285, 10.514, 4.343], [7.587, 8.106, 8.092], [4.727, 2.035, 6.264], [10.469, 3.407, 3.613], [0.169, 7.053, 5.216], [9.066, 2.858, 7.261], [1.41, 6.005, 2.326], [1.594, 5.091, 6.011], [6.958, 4.906, 2.594], [3.234, 7.516, 1.454], [7.463, 7.904, 0.94], [5.529, 9.149, 7.288], [9.296, 0.793, 6.181], [1.367, 9.219, 4.879], [1.655, 4.084, 10.151], [1.264, 7.556, 8.643], [7.111, 1.685, 6.454], [5.956, 4.541, 4.682], [1.502, 10.037, 8.939], [8.276, 5.905, 9.1]], "La": [[10.161, 8.081, 2.352], [10.573, 2.2, 9.655], [8.822, 5.321, 5.863]], "O": [[4.942, 3.943, 4.037], [9.692, 1.578, 7.27], [8.251, 1.537, 2.456], [2.451, 4.686, 5.04], [9.535, 10.731, 10.227], [5.89, 4.893, 6.0], [7.867, 9.204, 0.601], [3.752, 8.741, 1.795], [3.777, 1.048, 6.205], [7.087, 4.945, 4.011], [9.319, 5.78, 9.963], [2.549, 7.139, 8.445], [3.72, 9.764, 10.676], [10.198, 3.24, 2.281], [4.401, 3.205, 6.931], [6.423, 2.893, 9.647], [0.387, 9.727, 4.002], [4.399, 10.748, 3.959], [2.212, 4.89, 2.432], [1.653, 2.779, 10.323], [5.156, 9.498, 8.547], [4.679, 0.968, 9.363], [9.897, 7.36, 4.9], [1.877, 4.858, 7.315], [5.547, 4.811, 10.696], [4.427, 5.425, 7.742], [6.77, 1.072, 7.731], [6.625, 8.315, 7.149], [2.678, 10.481, 8.44], [0.229, 6.699, 8.898], [3.95, 6.615, 0.73], [0.364, 4.7, 10.247], [6.938, 10.728, 3.204], [9.739, 3.883, 7.785], [10.29, 0.066, 5.58], [7.047, 0.337, 10.199], [0.406, 5.769, 5.737], [9.567, 3.759, 4.533], [9.305, 10.581, 3.389], [1.282, 7.893, 5.2], [5.932, 1.882, 5.658], [5.424, 1.928, 2.835], [6.441, 7.339, 0.182], [7.245, 5.039, 9.096], [8.968, 2.568, 0.106], [3.205, 2.648, 3.308], [8.248, 6.873, 8.077], [7.97, 9.062, 8.97], [0.771, 3.089, 3.983], [10.898, 9.099, 0.39], [8.095, 7.276, 1.922], [0.804, 10.778, 9.862], [7.685, 4.077, 1.834], [4.84, 9.529, 6.186], [5.915, 5.638, 2.143], [1.977, 7.219, 1.895], [2.733, 4.838, 9.765], [0.131, 6.036, 2.675], [0.916, 8.868, 8.542], [2.353, 9.998, 5.344], [8.046, 0.815, 5.728], [4.975, 10.742, 1.426], [7.824, 2.986, 6.716]], "Si": [[8.037, 10.067, 10.235], [5.446, 0.302, 2.875], [2.925, 5.544, 8.343], [4.071, 10.471, 9.264], [2.145, 3.833, 3.662], [8.764, 2.859, 1.649], [6.252, 1.358, 9.215], [3.856, 10.586, 5.456], [5.478, 6.109, 0.661]]}}, "structure_relaxed_by_dft": {"cubic_cell_side_angstrom": 10.922, "positions_angstrom": {"B": [[4.946, 4.474, 7.01], [10.665, 9.966, 10.369], [8.224, 0.445, 3.035], [10.472, 5.652, 9.637], [4.558, 2.822, 3.425], [4.112, 9.885, 0.906], [6.21, 3.997, 9.997], [10.383, 10.524, 4.21], [7.439, 7.856, 8.087], [4.785, 1.996, 6.402], [10.393, 3.666, 3.361], [0.269, 7.091, 5.194], [9.183, 3.033, 7.063], [1.498, 6.083, 2.396], [1.534, 5.01, 6.032], [6.728, 4.931, 2.597], [3.169, 7.66, 1.407], [7.459, 7.671, 1.023], [5.491, 8.98, 7.201], [9.496, 0.9, 6.094], [1.481, 9.195, 4.728], [1.537, 3.965, 10.115], [1.111, 7.453, 8.56], [7.309, 1.685, 6.589], [5.912, 4.543, 4.789], [1.43, 9.922, 8.703], [8.069, 5.595, 9.124]], "La": [[10.11, 8.04, 2.292], [10.316, 2.16, 9.589], [8.77, 5.484, 5.75]], "O": [[4.891, 3.828, 4.294], [9.951, 1.832, 7.04], [8.403, 1.733, 2.699], [2.237, 4.474, 5.012], [9.415, 10.568, 10.111], [5.904, 4.941, 6.098], [7.962, 8.948, 0.679], [3.675, 8.89, 1.734], [3.743, 1.156, 6.07], [6.961, 4.966, 4.003], [9.129, 5.661, 9.976], [2.401, 7.014, 8.481], [3.672, 9.881, 10.541], [9.902, 3.733, 2.075], [4.526, 3.185, 7.072], [6.05, 2.652, 10.031], [0.497, 9.683, 3.842], [4.526, 10.714, 3.902], [2.36, 5.012, 2.45], [1.476, 2.652, 10.262], [5.008, 9.109, 8.474], [4.808, 0.769, 8.822], [9.929, 7.447, 4.891], [1.895, 4.715, 7.312], [5.33, 4.79, 10.669], [4.392, 5.416, 7.839], [7.314, 1.347, 8.034], [6.619, 8.201, 7.039], [2.634, 10.325, 8.23], [0.037, 6.66, 8.868], [3.854, 6.775, 0.631], [0.264, 4.62, 10.178], [7.015, 10.75, 2.989], [9.681, 4.096, 7.697], [10.468, 0.212, 5.411], [6.867, 0.053, 10.232], [0.46, 5.876, 5.857], [9.699, 4.005, 4.455], [9.341, 10.548, 3.317], [1.411, 7.877, 5.076], [6.017, 1.62, 6.005], [5.506, 2.005, 2.906], [6.426, 7.193, 0.233], [7.166, 4.591, 9.209], [8.698, 2.43, 0.146], [3.234, 2.672, 3.191], [7.888, 6.538, 8.089], [7.874, 8.76, 8.993], [0.716, 3.053, 3.449], [10.891, 8.995, 0.291], [8.044, 7.028, 2.032], [0.731, 10.676, 9.621], [7.334, 4.052, 1.778], [4.883, 9.573, 6.151], [5.634, 5.649, 2.208], [1.949, 7.328, 1.925], [2.648, 4.705, 9.793], [0.242, 6.059, 2.834], [0.81, 8.764, 8.301], [2.429, 10.005, 5.198], [8.191, 0.741, 5.866], [4.935, 10.866, 1.348], [7.942, 3.041, 6.486]], "Si": [[7.967, 9.807, 10.22], [5.503, 0.387, 2.794], [2.861, 5.444, 8.388], [4.039, 10.293, 9.034], [2.115, 3.806, 3.526], [8.56, 2.971, 1.635], [6.302, 1.253, 9.272], [3.911, 10.608, 5.375], [5.305, 6.088, 0.678]]}}, "run_times": ["melt and quench on the learned potential PET-MAD-S 1.6 (with VASP's single points, to correct its pressure), 6 runs (102 atoms): 6,392 to 7,570 s each on 4 vCPUs (AMD EPYC).", "r²SCAN+rVV10 relaxation in VASP, 6 runs (102 atoms): 527 to 1,559 s each on 16 vCPUs (AMD EPYC).", "r²SCAN response to a field in VASP, 4 runs (102 atoms): 1,150 to 2,785 s each on 16 vCPUs (AMD EPYC, Intel Xeon).", "r²SCAN+rVV10 force constants in VASP, 4 runs (102 atoms): 603 to 876 s each on 16 vCPUs (AMD EPYC).", "r²SCAN+rVV10 elastic constants in VASP, 5 runs (102 atoms): 820 to 1,484 s each on 16 vCPUs (AMD EPYC, Intel Xeon).", "HSE06 levels in VASP, 4 runs (102 atoms): 175 to 253 s each on 16 vCPUs (AMD EPYC).", "r²SCAN optical spectrum in VASP, 4 runs (102 atoms): 519 to 859 s each on 16 vCPUs (AMD EPYC, Intel Xeon).", "r²SCAN+rVV10 elastic constants in VASP, with no result: 474 s on 16 vCPUs (AMD EPYC)."]}